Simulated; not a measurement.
{"formula": "Ba3Ga3NbSi2O14", "space_group": "P321", "property": "Seebeck coefficient against doping and temperature", "of": {"carriers": "electrons"}, "method": {"name": "Boltzmann equation at a constant relaxation time, on r²SCAN's bands with spin–orbit coupling", "program": "The DFT code and BoltzTraP2 26.3.1"}, "notes": ["BoltzTraP2 interpolated the bands from 42 k-points that symmetry leaves distinct, and misses further points near the edges by about 3 meV.", "Each mass is that of one parabolic band with as many electrons and the same conductivity or Seebeck coefficient.", "While one sign of carrier conducts, the coefficient depends on how the relaxation time changes with energy, and not on its length. The second set of values has scattering in proportion to the density of states, which in doped crystals missed measurements by more, nearly always falling short, and sometimes had the wrong sign.", "The highest power factor is sought among the dopings of 10¹⁷ to 10²¹ per cm³ that give the coefficient the carriers' own sign, and leave the Fermi level within 0.5 eV of the gap.", "Doping only moves the Fermi level in the static crystal's bands, which is crude at 10²¹ per cm³. Phonon drag and polarons are left out, and whether the crystal can be so doped or so heated isn't calculated.", "The remaining notes are on the crystal's structure and ground state.", "In a wide-gap oxide of Ti, V, Nb, Ta, Mo or W, the gap in r²SCAN is typically 0 to 15% below the measured edge of absorption, by our tests."], "caution": "Some of these results are doubtful; see the notes after them.", "values": {"net_doping_per_cm3": [1e+18, 1e+19, 1e+20, 1e+21], "seebeck_coefficient_microvolt_per_K": {"300 K": [-604, -408, -224, -73], "600 K": [-701, -503, -307, -124], "900 K": [-741, -543, -345, -151]}, "seebeck_coefficient_with_scattering_by_density_of_states_microvolt_per_K": {"300 K": [-517, -322, -149, -37], "600 K": [-635, -437, -245, -73], "900 K": [-688, -490, -294, -105]}, "seebeck_coefficient_by_axis_microvolt_per_K": {"a": {"300 K": [-533, -335, -143, 8], "600 K": [-613, -415, -218, -40], "900 K": [-665, -467, -269, -81]}, "c": {"300 K": [-617, -420, -235, -75], "600 K": [-708, -510, -314, -127], "900 K": [-746, -547, -349, -153]}}, "conductivity_over_relaxation_time_1e18_per_ohm_m_s": {"300 K": [0.019, 0.19, 1.8, 14], "600 K": [0.014, 0.14, 1.4, 12], "900 K": [0.011, 0.11, 1.1, 9.1]}, "conductivity_over_relaxation_time_by_axis_1e18_per_ohm_m_s": {"a": {"300 K": [0.0044, 0.043, 0.34, 0.71], "600 K": [0.0017, 0.017, 0.15, 0.61], "900 K": [0.00087, 0.0086, 0.081, 0.46]}, "c": {"300 K": [0.048, 0.48, 4.7, 41], "600 K": [0.04, 0.4, 3.9, 33], "900 K": [0.031, 0.31, 3.0, 26]}}, "fermi_level_above_the_conduction_band_bottom_eV": {"300 K": [-0.11, -0.05, 0.02, 0.13], "600 K": [-0.29, -0.17, -0.05, 0.1], "900 K": [-0.5, -0.33, -0.14, 0.06]}, "conductivity_mass_in_electron_masses": {"300 K": [1.5, 1.5, 1.6, 2.0], "600 K": [2.0, 2.0, 2.0, 2.4], "900 K": [2.6, 2.6, 2.6, 3.1]}, "seebeck_mass_in_electron_masses": {"300 K": [2.4, 2.4, 2.5, 2.5], "600 K": [2.5, 2.5, 2.5, 2.3], "900 K": [2.3, 2.3, 2.3, 2.0]}, "highest_power_factor_over_relaxation_time_1e10_W_per_m_K2_s": {"300 K": 11, "600 K": 20, "900 K": 22}, "doping_at_that_power_factor_per_cm3": {"300 K": 3e+20, "600 K": 5e+20, "900 K": 6e+20}, "seebeck_coefficient_at_that_power_factor_microvolt_per_K": {"300 K": -143, "600 K": -173, "900 K": -189}, "gap_of_these_bands_eV": 4.09}, "structure": {"cell": {"a": 8.537, "c": 5.2}, "sites": [["Ba", "3e", 0.4305, 0, 0], ["Ga", "3f", 0.7438, 0, 0.5], ["Nb", "1a", 0, 0, 0], ["Si", "2d", "1/3", "2/3", 0.4805], ["O", "2d", "1/3", "2/3", 0.7872], ["O", "6g", 0.1096, 0.8925, 0.7737], ["O", "6g", 0.1758, 0.701, 0.3549]], "relaxed_in": "r²SCAN", "starting_structure": "a calculated one from the Materials Project"}, "ground_state": {"method": "r²SCAN", "program": "dft", "energy_above_hull_meV_per_atom": 0, "magnetic_order": "none"}, "notes_on_the_results": {"notes": ["The bands have a gap of 4.09 eV, against a gap of 4.09 eV without spin–orbit coupling.", "Within 0.3 eV of their bottom, the conduction bands have minima at Γ (one valley), at L (one valley, 0.17 eV higher) and at H (one valley, 0.26 eV higher). Valleys with a barrier of under 15 meV between them count as one.", "The values without an axis are for grains of all orientations side by side. It can conduct under 5% as well in the plane of a and b as it does at best, so the coefficient there is of little use."], "on_the_method": {"known_error": "In our only tests with gaps over 1 eV in r²SCAN, on three oxides and TiCoSb, whose gaps reach 2.2 eV, it fell short of all 14 measured coefficients, typically by a third."}}, "run_times": {"this_property": ["r²SCAN+SOC single point with band energies, 2 runs (23 atoms, 36 k-points): 42 s (bands at 24 k-points) and 85 s (bands at 46 k-points) on 16 vCPUs (AMD EPYC).", "BoltzTraP2, band interpolation and Boltzmann transport (23 atoms, 32 bands, 42 irreducible k-points): 7 s on 4 vCPUs (AMD EPYC).", "BoltzTraP2, band interpolation and search for valleys (23 atoms, 32 bands, 42 irreducible k-points): 3 s on 4 vCPUs (AMD EPYC).", "Together these used 35 vCPU-minutes."]}}